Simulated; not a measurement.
{"formula": "Ag4CuF6", "space_group": "P4/mnc", "property": "refractive index and optical absorption", "method": {"name": "r²SCAN by independent particles, moved to HSE06's gap, without excitons, local fields, phonons or spin–orbit coupling", "program": "dft", "known_error": "We have no test on magnets, and in our tests on 54 other crystals with direct gaps over 1.2 eV, it missed the refractive index measured below the gap by 3% on average."}, "notes": ["The onsets share the error of HSE06's gap. In our tests on 44 magnetic insulators of 3d metals, HSE06 missed the measured gap, mostly an edge of absorption, by 0.7 eV on average, and was usually too wide.", "The remaining notes are on the crystal's structure and ground state.", "r²SCAN can choose the wrong magnetic order, or give one to a crystal that really has none."], "caution": "Some of these results are doubtful; see the notes after them.", "values": {"refractive_index_at_long_wavelengths": 1.79, "electronic_permittivity": 3.2, "refractive_index_at_589_nm": 1.83, "refractive_index_at_589_nm_by_polarisation": {"across c": 1.84, "along c": 1.82}, "birefringence_at_long_wavelengths": 0.006, "birefringence_at_589_nm": 0.013, "abbe_number": null, "onset_of_direct_absorption_at_1_per_μm_eV": 3.11, "onset_above_band_gap_eV": 0.68, "onset_of_direct_absorption_at_10_per_μm_eV": 4.78, "direct_absorption_at_589_nm_per_μm": 0, "efficiency_of_an_ideal_solar_cell_0.5_μm_thick_by_direct_absorption_percent": 3.5}, "structure": {"cell": {"a": 6.673, "c": 6.754}, "sites": [["Ag", "8g", 0.1481, 0.6481, 0.25], ["Cu", "2a", 0, 0, 0], ["F", "4e", 0, 0, 0.2751], ["F", "8h", 0.1119, 0.2989, 0]], "relaxed_in": "r²SCAN", "starting_structure": "a calculated one from the Alexandria database"}, "ground_state": {"method": "r²SCAN", "program": "dft", "energy_above_hull_meV_per_atom": 53, "magnetic_order": "ferromagnetic", "kind_of_order_is_decided_in_this_method": false}, "notes_on_the_results": {"notes": ["Every transition is moved up by 1.77 eV, which makes the least direct gap 2.43 eV, as in HSE06. That is also its band gap.", "The transition across r²SCAN's least direct gap, at Γ, is forbidden or nearly so: its Kane energy 2|p|²/m is under 0.01 eV. The first transition at that point whose mean Kane energy is 1 eV or more lies 3.06 eV higher.", "Direct absorption that is under 1 per μm, but can still matter in a thick piece, begins at the least direct gap of 2.43 eV.", "Some polarisation reaches 1 per μm at 3.07 eV, and at 3.50 eV all of them do, a spread of 0.43 eV. By axis, it is first reached at 3.07 eV across c and 3.50 eV along c. In between, the strongest absorption falls back to 0.31 per μm, at 3.30 eV.", "Up to 9 eV, the mean ε₂, smoothed by 0.1 eV, has a peak of 2.3 at 6.4 eV.", "The mean index rises by 0.0392 from 656 to 486 nm, for an Abbe number of 21.2, which doesn't count, since the crystal absorbs at or near those wavelengths.", "Sunlight (AM1.5G) offers 7.1 mA/cm² above the band gap of 2.43 eV, of which a film 500 nm thick on a mirror, with no reflection at its front, absorbs 1.8. With only the radiative loss of a perfect absorber with that gap, a film's efficiency would be 3.5%. That is as uncertain as the absorption near the edge.", "The shift exceeds the gap that it corrects, so the strength of the absorption near the edge is uncertain. Where that absorption is strong, the index is uncertain too, even at long wavelengths. In a magnet one shift for all transitions is crude, and those within an ion's own shell, which colour many such crystals, are missing.", "The remaining notes are on the crystal's structure and ground state.", "The magnetic order is undecided, since the lowest states are too close to rank with confidence.", "The gap depends on the order: in r²SCAN and on the same k-points, another state, with opposed spins and no net moment, has a gap that is 0.10 eV wider.", "Without a U, the gap in r²SCAN of a compound with moments on an open d shell can be several times too narrow."]}, "run_times": {"this_property": ["HSE06 single point with band energies (22 atoms, 3×3×3 k-mesh, bands at 6 k-points, spin-polarised): 59 s on 16 vCPUs (AMD EPYC).", "r²SCAN single point with independent-particle optics (22 atoms, 128 k-points, 203 bands, k·p interpolation between the k-points, spin-polarised): 50 s on 16 vCPUs (AMD EPYC).", "r²SCAN single point with independent-particle optics (22 atoms, 128 k-points, 1 k-point for the optics, 29 empty bands, spin-polarised): 47 s on 16 vCPUs (AMD EPYC).", "Together these used 42 vCPU-minutes."]}}